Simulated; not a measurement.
{"formula": "InAlP2", "space_group": "I-42d", "property": "point defect", "of": {"defect": "Mg on Al's site"}, "method": {"name": "HSE06 supercell at one k-point, with the atoms held where r²SCAN left them after a search in PBEsol, and corrected for its size", "program": "VASP 6.6.1, with our DFT code for the band gap and the permittivities, and pydefect 0.10.1 for the correction", "known_error": "Only two deep acceptors' levels were checked, which were 0.06 and 0.13 eV deeper than measured."}, "notes": ["Charges from +1 to −1 were calculated, in a supercell of 48 atoms whose images lie 10.6 Å apart. There, at one mean-value k-point, away from Γ, VASP relaxed seven defect structures with PBEsol, and then, with r²SCAN, the best at each charge that the defect held. A relaxation stops, often at its first step in the second functional, once it is predicted to gain under 4 meV more in the first or 8 meV in the second, and that gain is counted. One that runs out of steps may have up to 50 meV left. The size correction (after Kumagai and Oba) uses a static permittivity of 10.9 to 11.1 by axis.", "Only the nearest neighbours are listed, so longer bonds may be left out.", "The remaining notes are on the crystal's structure and ground state.", "The gap in r²SCAN is typically 20 to 30% too narrow, by our tests."], "caution": "Some of these results are doubtful; see the notes after them.", "values": {"host_band_gap_eV": 2.36, "stable_charges": [0, -1], "transition_levels": [{"charges": "0/-1", "above_valence_band_eV": null, "below_conduction_band_eV": null}]}, "structure": {"cell": {"a": 5.691, "c": 11.327}, "sites": [["In", "4a", 0, 0, 0], ["Al", "4b", 0, 0, 0.5], ["P", "8d", 0.2773, 0.25, 0.125]], "relaxed_in": "r²SCAN", "starting_structure": "a calculated one from the Alexandria database"}, "ground_state": {"method": "r²SCAN", "program": "our DFT code", "energy_above_hull_meV_per_atom": 0, "magnetic_order": "none"}, "notes_on_the_results": {"notes": ["VASP then ran HSE06 on three of the defect's structures and on the perfect cell, with the atoms held. Those are the states that were stable in r²SCAN or might become so, and the hybrid hasn't tested any other charge. The valence-band top is the perfect cell's highest level, moved by r²SCAN's step from its k-point to the true top, and the gap of 2.4 eV is HSE06's by our DFT code.", "A carrier is widely spread in the hybrid. In so small a cell its exchange with itself and the size correction then make its level too deep, so that isn't settled. In our tests such acceptors came out 0.15 to 0.35 eV deeper than measured.", "As the Fermi level rises through the gap, the defect's charge goes from 0 to −1. (0/−1) isn't settled, and came out 0.28 eV above the valence-band top and 2.08 eV below the conduction-band bottom. No positive state was found to be stable in the gap (though the crossing (+1/0) lies only 0.37 eV inside the valence band).", "Counting from the valence-band top, the study from r²SCAN's energies, in the same gap, has (0/−1) at 0.15 eV.", "At a charge of −1, it has 4 P at 2.48 Å, where Al had 4 P at 2.37 Å. At a charge of 0, with one unpaired electron and 39% of the atoms' spin on four P, it has 4 P at 2.47 to 2.51 Å, where Al had 4 P at 2.37 Å.", "At a charge of 0 a carrier has a wide orbital, which in so small a cell gains up to 0.12 eV too much by exchange with itself, so it may be bound that much less."]}, "run_times": {"this_property": ["Our DFT code, r²SCAN single point (8 atoms, 75 k-points): 5 s on 4 vCPUs (AMD EPYC).", "Our DFT code, HSE06 single point with band energies (8 atoms, 75 k-points, bands at 3 k-points): 38 s on 16 vCPUs (AMD EPYC).", "Our DFT code, r²SCAN single point with band energies (8 atoms, 5×5×5 k-mesh, bands at 4 k-points): 6 s on 4 vCPUs (AMD EPYC).", "Our DFT code, r²SCAN DFPT Γ-point phonons, permittivity and Born charges with their ground state (8 atoms, 75 k-points, 7×7×7 k-mesh for the density and further k-points of its own for the field's response): 26 s on 16 vCPUs (AMD EPYC).", "pydefect, finite-size charge corrections, 9 runs: 2 to 3 s each on 4 vCPUs, summing to 21 s.", "Its runs, timed or not, include those on the perfect crystal, and the semilocal search for the defect's structures."]}}